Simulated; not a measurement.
{"material": "Au on diamond(111)", "family": "contacts to diamond", "design": {"semiconductor": "diamond", "face": "(111)", "contact": "Au", "termination": null}, "name": "Au on diamond(111)", "semiconductor": "diamond", "semiconductor_face": "(111)", "contact": "Au", "contact_structure": "fcc", "contact_space_group": "Fm-3m", "spin": "none, so any magnetic order is left out", "terminating_element": null, "segregated_element": null, "method": "Periodic cells of alternating semiconductor and contact, each with two interfaces and its own orientation of the contact, which takes the strain. The learned potential PET-MAD chose each cell's endings and arrangement. Our DFT code then relaxed all but the semiconductor's middle in r²SCAN (PAW, 480 eV). A barrier joins r²SCAN's Fermi level to the bulk's HSE06 band edges through the electrostatic potential in that middle, with spin–orbit coupling in the valence edge. It and the interface energy are means of the cell's two interfaces. The interface energy is against the bulk semiconductor and the strained contact, whose strain energy is the learned potential's, at the chemical potentials given, which are in the middle of any range that is left free, and against the pure element for any added atoms. That with no reservoir has each cell at the potentials that favour it least, of those that the two crystals allow. A relaxation has settled once its forces are under 0.12 eV/Å and the next step promises under 0.03 eV, or once they are under 0.35 eV/Å and two steps have gained under 0.03 eV.", "check_against_measurements": {"summary": "This method failed its comparison with measurements on such contacts. Against published hole barriers of 38 contacts on bare or terminated diamond, it was 0.62 eV off (root mean square), and 0.31 eV too high on average. The difference between two contacts or terminations was 0.66 eV off, which ties with the 0.67 eV of predicting none. Compounds and interface energies are unchecked. That comparison came before terminated faces were made to keep their order, and a rerun of most of those cases was no better. The calculated gap is 5.30 eV, against a measured 5.47 (as quoted by Baumann and Nemanich, Journal of Applied Physics 83, 2072, 1998). So these values are this method's, and aren't known to be a real contact's.", "properties": {}}, "notes": ["every interface is clean and at 0 K; the search lets the outer 3 to 4 Å of each crystal mix, which for a reactive metal can take up most or all of the contact, as that may be only 11 Å thick", "the search is short and can miss the lowest arrangement, and the barriers have no image lowering or band bending", "the k-mesh is shifted to leave out the zone's centre, so states at a band's very edge aren't sampled; a negative barrier means that the Fermi level lies in the band, and its size is rough", "VASP supplied the band edges' small steps from the k-mesh to the true extrema, and the spin–orbit shift"], "electron_barrier_eV": 3.9, "hole_barrier_eV": 1.39, "hse06_band_gap_eV": 5.3, "interface_energy_J_per_m2": 4.57, "interface_energy_with_no_reservoir_J_per_m2": 4.57, "values_are": "means over the cells", "cells_without_a_result": 0, "barrier_standard_error_eV": 0.14, "barrier_standard_error_is": "from these cells' scatter", "chemical_potentials_against_the_elements_eV": {"C": 0.0, "Au": 0.0}, "cells": [{"contact_face": "(111)", "contact_strains_percent": [-0.3, -0.3], "area_angstrom2": 22.0, "formula": "C72Au18", "electron_barrier_eV": 4.05, "hole_barrier_eV": 1.25, "interface_energy_J_per_m2": 4.58, "k_mesh": [6, 6, 1], "largest_force_eV_per_angstrom": 0.214, "relaxation_settled": true, "thickest_mixed_layer_angstrom": 0.0, "contact_atoms": 18, "contact_atoms_over_3.6_angstrom_from_the_semiconductors": 12, "structure_from_the_learned_potential": {"lattice_angstrom": [[5.035, 0.0, 0.0], [-2.518, 4.361, 0.0], [-0.816, 0.716, 33.333]], "species": ["Au", "Au", "Au", "Au", "Au", "Au", "C", "C", "C", "C", "C", "C", "C", "C", "C", "C", "C", "C", "C", "C", "C", "C", "C", "C", "C", "C", "C", "C", "C", "C", "C", "C", "C", "C", "C", "C", "C", "C", "C", "C", "C", "C", "C", "C", "C", "C", "C", "C", "C", "C", "C", "C", "C", "C", "C", "C", "C", "C", "C", "C", "C", "C", "C", "C", "C", "C", "C", "C", "C", "C", "C", "C", "C", "C", "C", "C", "C", "C", "Au", "Au", "Au", "Au", "Au", "Au", "Au", "Au", "Au", "Au", "Au", "Au"], "cartesian_positions_angstrom": [[2.505, 1.45, -13.094], [-0.013, -0.005, -13.088], [-0.013, 2.904, -12.889], [1.596, 0.13, -10.624], [1.82, 2.896, -10.62], [4.106, 1.32, -10.622], [1.27, 0.694, -8.467], [3.785, 0.753, -8.46], [2.472, 2.904, -8.463], [-0.008, 2.906, -8.396], [-1.279, 3.617, -8.018], [1.245, 3.645, -8.017], [0.011, 1.448, -8.018], [2.508, 1.451, -8.009], [2.511, 1.453, -6.415], [-1.274, 3.624, -6.411], [1.246, 3.641, -6.414], [0.004, 1.452, -6.411], [1.254, 2.184, -5.911], [3.772, 2.174, -5.912], [2.504, -0.003, -5.913], [5.027, -0.003, -5.916], [-2.519, 4.359, -4.365], [2.516, 0.0, -4.366], [1.263, 2.182, -4.364], [3.778, 2.176, -4.368], [1.258, 0.729, -3.854], [0.001, 2.906, -3.851], [3.775, 0.724, -3.852], [2.52, 2.905, -3.851], [1.259, 0.727, -2.313], [0.0, 2.907, -2.313], [3.777, 0.727, -2.313], [2.518, 2.907, -2.313], [2.518, 1.454, -1.799], [1.259, 3.634, -1.799], [0.0, 1.454, -1.799], [-1.259, 3.634, -1.799], [2.518, 1.454, -0.257], [1.259, 3.634, -0.257], [0.0, 1.454, -0.257], [-1.259, 3.634, -0.257], [-1.259, 2.18, 0.257], [-2.518, 4.361, 0.257], [1.259, 2.18, 0.257], [0.0, 4.361, 0.257], [-1.259, 2.18, 1.799], [-2.518, 4.361, 1.799], [1.259, 2.18, 1.799], [0.0, 4.361, 1.799], [0.0, 2.907, 2.313], [1.259, 0.727, 2.313], [2.518, 2.907, 2.313], [3.777, 0.727, 2.313], [-0.004, 2.904, 3.851], [1.254, 0.724, 3.85], [2.513, 2.899, 3.852], [3.774, 0.72, 3.85], [-0.004, 1.452, 4.364], [-1.266, 3.632, 4.359], [1.257, 3.63, 4.362], [2.516, 1.444, 4.361], [-0.005, 1.448, 5.911], [-1.265, 3.626, 5.91], [2.512, 1.441, 5.908], [1.26, 3.625, 5.909], [-0.001, 4.341, 6.404], [3.764, 2.171, 6.41], [1.26, 2.173, 6.408], [-0.005, 0.003, 6.41], [-0.005, 4.321, 7.984], [1.265, 2.167, 8.002], [3.756, 2.172, 8.005], [-0.005, 0.004, 8.029], [3.737, 0.716, 8.433], [1.29, 0.714, 8.436], [-0.006, 2.854, 8.452], [2.509, 2.927, 8.468], [2.446, 0.723, 10.529], [-0.033, 2.3, 10.632], [2.486, 3.486, 10.637], [0.836, 0.712, 12.925], [0.849, 3.641, 13.036], [3.368, 2.143, 13.037], [1.682, 2.158, 15.419], [-0.835, 3.628, 15.421], [4.216, 0.713, 15.43], [2.538, 3.622, 17.861], [2.52, 0.705, 17.863], [0.002, 2.179, 17.862]]}, "structure_relaxed_in_r2scan": {"lattice_angstrom": [[5.035, 0.0, 0.0], [-2.518, 4.361, 0.0], [-0.834, 0.71, 33.194]], "species": ["Au", "Au", "Au", "Au", "Au", "Au", "C", "C", "C", "C", "C", "C", "C", "C", "C", "C", "C", "C", "C", "C", "C", "C", "C", "C", "C", "C", "C", "C", "C", "C", "C", "C", "C", "C", "C", "C", "C", "C", "C", "C", "C", "C", "C", "C", "C", "C", "C", "C", "C", "C", "C", "C", "C", "C", "C", "C", "C", "C", "C", "C", "C", "C", "C", "C", "C", "C", "C", "C", "C", "C", "C", "C", "C", "C", "C", "C", "C", "C", "Au", "Au", "Au", "Au", "Au", "Au", "Au", "Au", "Au", "Au", "Au", "Au"], "cartesian_positions_angstrom": [[2.51, 1.469, -13.086], [0.002, 0.008, -13.076], [-0.003, 2.918, -12.858], [1.624, 0.076, -10.603], [1.755, 2.898, -10.602], [4.135, 1.367, -10.614], [1.269, 0.703, -8.468], [3.785, 0.755, -8.471], [2.482, 2.904, -8.466], [-0.002, 2.91, -8.408], [-1.273, 3.621, -8.016], [1.247, 3.652, -8.012], [0.011, 1.455, -8.016], [2.512, 1.453, -8.011], [2.514, 1.454, -6.431], [-1.272, 3.62, -6.422], [1.249, 3.647, -6.423], [0.007, 1.454, -6.422], [1.257, 2.185, -5.923], [3.773, 2.176, -5.914], [2.508, -0.0, -5.923], [5.031, 0.001, -5.919], [-2.516, 4.364, -4.37], [2.515, 0.003, -4.373], [1.261, 2.184, -4.373], [3.778, 2.18, -4.364], [1.259, 0.73, -3.854], [0.003, 2.91, -3.857], [3.776, 0.726, -3.855], [2.516, 2.911, -3.856], [1.259, 0.727, -2.313], [0.0, 2.907, -2.313], [3.777, 0.727, -2.313], [2.518, 2.907, -2.313], [2.518, 1.454, -1.799], [1.259, 3.634, -1.799], [0.0, 1.454, -1.799], [-1.259, 3.634, -1.799], [2.518, 1.454, -0.257], [1.259, 3.634, -0.257], [0.0, 1.454, -0.257], [-1.259, 3.634, -0.257], [-1.259, 2.18, 0.257], [-2.518, 4.361, 0.257], [1.259, 2.18, 0.257], [0.0, 4.361, 0.257], [-1.259, 2.18, 1.799], [-2.518, 4.361, 1.799], [1.259, 2.18, 1.799], [0.0, 4.361, 1.799], [0.0, 2.907, 2.313], [1.259, 0.727, 2.313], [2.518, 2.907, 2.313], [3.777, 0.727, 2.313], [0.002, 2.914, 3.857], [1.261, 0.734, 3.856], [2.521, 2.913, 3.855], [3.782, 0.733, 3.856], [0.003, 1.463, 4.369], [-1.259, 3.641, 4.367], [1.264, 3.64, 4.366], [2.522, 1.457, 4.361], [0.004, 1.469, 5.919], [-1.259, 3.641, 5.915], [2.522, 1.456, 5.908], [1.266, 3.642, 5.914], [0.002, 4.352, 6.407], [3.77, 2.188, 6.419], [1.272, 2.188, 6.418], [0.004, 0.024, 6.422], [0.005, 4.35, 7.978], [1.277, 2.2, 8.005], [3.769, 2.198, 8.006], [0.004, 0.032, 8.033], [3.749, 0.75, 8.443], [1.294, 0.75, 8.434], [0.003, 2.89, 8.458], [2.523, 2.951, 8.469], [2.489, 0.756, 10.501], [-0.009, 2.285, 10.633], [2.5, 3.566, 10.637], [0.851, 0.747, 12.905], [0.865, 3.684, 13.032], [3.382, 2.175, 13.042], [1.677, 2.183, 15.372], [-0.832, 3.653, 15.372], [4.221, 0.734, 15.412], [2.537, 3.623, 17.769], [2.501, 0.707, 17.775], [-0.011, 2.197, 17.773]]}}, {"contact_face": "(100)", "contact_strains_percent": [5.7, 1.8], "area_angstrom2": 27.4, "formula": "C100Au21", "electron_barrier_eV": 3.76, "hole_barrier_eV": 1.53, "interface_energy_J_per_m2": 4.56, "k_mesh": [6, 4, 1], "largest_force_eV_per_angstrom": 0.31, "relaxation_settled": true, "thickest_mixed_layer_angstrom": 0.0, "contact_atoms": 21, "contact_atoms_over_3.6_angstrom_from_the_semiconductors": 15, "structure_from_the_learned_potential": {"lattice_angstrom": [[0.0, 4.361, 0.0], [-6.294, -2.18, 0.0], [0.43, 0.636, 35.04]], "species": ["Au", "Au", "Au", "Au", "Au", "Au", "C", "C", "C", "C", "C", "C", "C", "C", "C", "C", "C", "C", "C", "C", "C", "C", "C", "C", "C", "C", "C", "C", "C", "C", "C", "C", "C", "C", "C", "C", "C", "C", "C", "C", "C", "C", "C", "C", "C", "C", "C", "C", "C", "C", "C", "C", "C", "C", "C", "C", "C", "C", "C", "C", "C", "C", "C", "C", "C", "C", "C", "C", "C", "C", "C", "C", "C", "C", "C", "C", "C", "C", "C", "C", "C", "C", "C", "C", "C", "C", "C", "C", "C", "C", "C", "C", "C", "C", "C", "C", "C", "C", "C", "C", "C", "C", "C", "C", "C", "C", "Au", "Au", "Au", "Au", "Au", "Au", "Au", "Au", "Au", "Au", "Au", "Au", "Au", "Au", "Au"], "cartesian_positions_angstrom": [[-5.565, 2.213, -14.62], [-3.239, 0.034, -14.619], [-1.255, 2.212, -14.633], [-3.423, 2.212, -12.714], [-5.382, 0.032, -12.714], [-1.254, -0.006, -12.486], [-3.761, 2.19, -10.565], [-5.053, 0.009, -10.566], [-2.474, 0.002, -10.516], [-0.042, -0.0, -10.517], [-1.26, 2.169, -10.363], [-3.772, 0.729, -10.133], [-5.041, -1.45, -10.131], [-2.509, 2.91, -10.076], [-0.01, 2.908, -10.075], [-1.256, 0.729, -10.005], [-3.765, 0.733, -8.503], [-5.036, -1.468, -8.501], [-2.523, 2.916, -8.466], [-6.298, 0.723, -8.465], [-1.251, 0.729, -8.437], [-3.786, -0.719, -7.995], [-5.034, 1.444, -7.99], [-2.513, 1.459, -7.973], [-6.282, -0.73, -7.969], [-1.259, 3.632, -7.961], [-3.778, -0.725, -6.433], [-5.03, 1.454, -6.429], [-2.519, 1.456, -6.426], [-6.286, -0.731, -6.425], [-1.259, 3.632, -6.417], [-5.035, 0.0, -5.913], [-3.774, 2.182, -5.913], [-2.521, 0.004, -5.916], [-1.254, 2.176, -5.913], [-6.29, -2.183, -5.912], [-5.034, 0.002, -4.369], [-3.776, 2.18, -4.369], [-2.519, -0.001, -4.374], [-1.256, 2.179, -4.37], [-6.289, -2.178, -4.371], [-5.032, -1.453, -3.855], [-2.516, 2.907, -3.855], [-3.775, 0.725, -3.854], [0.002, 2.909, -3.854], [-1.258, 0.725, -3.856], [-5.036, -1.454, -2.313], [-2.518, 2.907, -2.313], [-3.777, 0.727, -2.313], [0.0, 2.907, -2.313], [-1.259, 0.727, -2.313], [-3.777, -0.727, -1.799], [-1.259, 3.634, -1.799], [-2.518, 1.454, -1.799], [-5.036, 1.454, -1.799], [0.0, 1.454, -1.799], [-3.777, -0.727, -0.257], [-1.259, 3.634, -0.257], [-2.518, 1.454, -0.257], [-5.036, 1.454, -0.257], [0.0, 1.454, -0.257], [-2.518, 0.0, 0.257], [0.0, 0.0, 0.257], [-1.259, 2.18, 0.257], [-3.777, 2.18, 0.257], [-5.036, 0.0, 0.257], [-2.518, 0.0, 1.799], [0.0, 0.0, 1.799], [-1.259, 2.18, 1.799], [-3.777, 2.18, 1.799], [-5.036, 0.0, 1.799], [-1.259, 0.727, 2.313], [-5.036, -1.454, 2.313], [0.0, 2.907, 2.313], [-2.518, 2.907, 2.313], [-3.777, 0.727, 2.313], [-1.257, 0.73, 3.858], [-5.032, -1.448, 3.856], [0.003, 2.911, 3.853], [-2.512, 2.91, 3.858], [-3.769, 0.73, 3.854], [-5.031, 1.457, 4.357], [-3.768, -0.722, 4.361], [-0.002, 1.458, 4.362], [-1.255, 3.636, 4.367], [-2.511, 1.457, 4.37], [-5.031, 1.461, 5.898], [-0.002, 1.456, 5.905], [-3.766, -0.723, 5.905], [-2.509, 1.461, 5.93], [-1.262, 3.641, 5.926], [-5.032, 0.002, 6.37], [-3.774, 2.185, 6.4], [0.003, 0.001, 6.4], [-1.25, 2.191, 6.435], [-2.519, 0.009, 6.438], [-5.03, 0.0, 7.939], [-3.78, 2.183, 8.012], [-6.288, -2.172, 8.014], [-1.252, 2.18, 8.068], [-2.519, 0.002, 8.067], [-5.032, -1.44, 8.301], [-6.248, 0.732, 8.446], [-3.816, 0.731, 8.455], [-2.53, 2.903, 8.505], [-1.243, 0.724, 8.509], [-5.028, 0.708, 10.421], [-2.866, 2.865, 10.651], [-0.905, 0.684, 10.653], [-5.03, -1.503, 12.572], [-0.718, 2.86, 12.558], [-3.043, 0.679, 12.559], [-0.86, 0.679, 14.502], [-5.027, 0.674, 14.565], [-2.9, 2.858, 14.496], [-0.835, 2.858, 16.49], [-5.019, -1.507, 16.488], [-2.928, 0.675, 16.49], [-0.827, 0.676, 18.411], [-4.994, 0.671, 18.477], [-2.954, 2.852, 18.482]]}, "structure_relaxed_in_r2scan": {"lattice_angstrom": [[0.0, 4.361, 0.0], [-6.294, -2.18, 0.0], [0.484, 0.568, 34.794]], "species": ["Au", "Au", "Au", "Au", "Au", "Au", "C", "C", "C", "C", "C", "C", "C", "C", "C", "C", "C", "C", "C", "C", "C", "C", "C", "C", "C", "C", "C", "C", "C", "C", "C", "C", "C", "C", "C", "C", "C", "C", "C", "C", "C", "C", "C", "C", "C", "C", "C", "C", "C", "C", "C", "C", "C", "C", "C", "C", "C", "C", "C", "C", "C", "C", "C", "C", "C", "C", "C", "C", "C", "C", "C", "C", "C", "C", "C", "C", "C", "C", "C", "C", "C", "C", "C", "C", "C", "C", "C", "C", "C", "C", "C", "C", "C", "C", "C", "C", "C", "C", "C", "C", "C", "C", "C", "C", "C", "C", "Au", "Au", "Au", "Au", "Au", "Au", "Au", "Au", "Au", "Au", "Au", "Au", "Au", "Au", "Au"], "cartesian_positions_angstrom": [[-5.618, 2.264, -14.557], [-3.272, 0.075, -14.561], [-1.287, 2.254, -14.585], [-3.414, 2.245, -12.719], [-5.479, 0.088, -12.704], [-1.292, 0.118, -12.469], [-3.769, 2.184, -10.582], [-5.058, 0.004, -10.581], [-2.478, -0.0, -10.514], [-0.046, -0.003, -10.499], [-1.262, 2.167, -10.344], [-3.775, 0.722, -10.135], [-5.047, -1.457, -10.134], [-2.514, 2.907, -10.072], [-0.015, 2.909, -10.062], [-1.262, 0.735, -9.984], [-3.777, 0.723, -8.512], [-5.041, -1.467, -8.509], [-2.526, 2.91, -8.466], [-6.304, 0.729, -8.46], [-1.26, 0.73, -8.43], [-3.787, -0.724, -7.996], [-5.039, 1.447, -7.989], [-2.522, 1.455, -7.969], [-6.293, -0.728, -7.966], [-1.267, 3.631, -7.956], [-3.783, -0.724, -6.436], [-5.032, 1.454, -6.429], [-2.527, 1.454, -6.421], [-6.291, -0.73, -6.42], [-1.261, 3.631, -6.418], [-5.037, 0.001, -5.915], [-3.781, 2.187, -5.91], [-2.522, -0.003, -5.911], [-1.26, 2.18, -5.908], [-6.294, -2.184, -5.91], [-5.039, 0.005, -4.371], [-3.778, 2.18, -4.366], [-2.518, 0.0, -4.367], [-1.262, 2.18, -4.368], [-6.29, -2.18, -4.367], [-5.034, -1.448, -3.855], [-2.52, 2.908, -3.854], [-3.778, 0.725, -3.854], [-0.004, 2.908, -3.855], [-1.256, 0.728, -3.856], [-5.036, -1.454, -2.313], [-2.518, 2.907, -2.313], [-3.777, 0.727, -2.313], [0.0, 2.907, -2.313], [-1.259, 0.727, -2.313], [-3.777, -0.727, -1.799], [-1.259, 3.634, -1.799], [-2.518, 1.454, -1.799], [-5.036, 1.454, -1.799], [0.0, 1.454, -1.799], [-3.777, -0.727, -0.257], [-1.259, 3.634, -0.257], [-2.518, 1.454, -0.257], [-5.036, 1.454, -0.257], [0.0, 1.454, -0.257], [-2.518, 0.0, 0.257], [0.0, 0.0, 0.257], [-1.259, 2.18, 0.257], [-3.777, 2.18, 0.257], [-5.036, 0.0, 0.257], [-2.518, 0.0, 1.799], [0.0, 0.0, 1.799], [-1.259, 2.18, 1.799], [-3.777, 2.18, 1.799], [-5.036, 0.0, 1.799], [-1.259, 0.727, 2.313], [-5.036, -1.454, 2.313], [0.0, 2.907, 2.313], [-2.518, 2.907, 2.313], [-3.777, 0.727, 2.313], [-1.266, 0.72, 3.857], [-5.04, -1.457, 3.852], [-0.003, 2.907, 3.856], [-2.52, 2.902, 3.856], [-3.781, 0.726, 3.856], [-5.038, 1.455, 4.355], [-3.775, -0.729, 4.361], [-0.011, 1.451, 4.358], [-1.265, 3.628, 4.372], [-2.52, 1.45, 4.372], [-5.04, 1.451, 5.892], [-0.008, 1.452, 5.905], [-3.78, -0.727, 5.909], [-2.522, 1.446, 5.932], [-1.265, 3.626, 5.931], [-5.043, -0.007, 6.374], [-3.781, 2.177, 6.401], [-0.004, -0.006, 6.397], [-1.266, 2.18, 6.445], [-2.521, 0.001, 6.449], [-5.044, -0.017, 7.925], [-3.795, 2.173, 8.01], [-6.292, -2.189, 7.999], [-1.259, 2.176, 8.07], [-2.531, -0.003, 8.071], [-5.045, -1.448, 8.284], [-6.26, 0.724, 8.435], [-3.828, 0.72, 8.454], [-2.539, 2.896, 8.517], [-1.248, 0.716, 8.518], [-5.012, 0.605, 10.407], [-2.887, 2.841, 10.657], [-0.825, 0.636, 10.641], [-5.017, -1.528, 12.524], [-0.685, 2.822, 12.498], [-3.032, 0.651, 12.502], [-0.855, 0.633, 14.403], [-5.01, 0.671, 14.505], [-2.868, 2.818, 14.382], [-0.828, 2.805, 16.371], [-4.993, -1.509, 16.367], [-2.911, 0.648, 16.369], [-0.811, 0.624, 18.232], [-4.965, 0.662, 18.335], [-2.953, 2.838, 18.354]]}}], "run_times": ["structure search with the learned potential PET-MAD, 2 runs (90 to 121 atoms): 491 to 613 s each on 16 vCPUs (AMD EPYC).", "r²SCAN relaxation in our DFT code, 2 runs (90 to 121 atoms): 137 to 164 s each on 16 vCPUs (AMD EPYC).", "r²SCAN single point in our DFT code (90 atoms): 85 s on 16 vCPUs (AMD EPYC).", "r²SCAN single point in our DFT code (121 atoms): 53 s on 16 vCPUs (AMD EPYC)."]}